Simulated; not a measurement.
{"formula": "LaNi3Ga", "space_group": "Imma", "property": "electric field gradients and quadrupole couplings", "method": {"name": "r²SCAN", "program": "our DFT code", "known_error": "In our tests on 74 crystals, 83 quadrupole couplings of various elements lay typically 10% from the measured ones, and within 25% four times in five, though small ones can be far off."}, "notes": ["The gradients are for atoms at rest. Vzz is the tensor's principal value of largest size. A coupling is the size of eQVzz/h, for the isotope's tabulated quadrupole moment Q (Stone, IAEA, INDC(NDS)-0833, 2021). A site's number counts its element's sites in the structure's order."], "caution": "Some of these results are doubtful; see the notes after them.", "structure": {"cell": {"a": 4.967, "b": 8.379, "c": 8.076}, "sites": [["La", "4e", 0, 0.25, 0.4487], ["Ni", "4e", 0, 0.25, 0.8337], ["Ni", "8g", 0.25, 0.5225, 0.25], ["Ga", "4a", 0, 0, 0]], "relaxed_in": "r²SCAN", "starting_structure": "a calculated one from the Alexandria database"}, "values": {"sites": {"La": {"Vzz_1e21_V_per_m2": -2.95, "asymmetry": 0.26, "isotope": "139La", "quadrupole_coupling_size_MHz": 14.7, "highest_NQR_line_MHz": 3.13}, "Ni1": {"Vzz_1e21_V_per_m2": 2.3, "asymmetry": 0.18, "isotope": "61Ni", "quadrupole_coupling_size_MHz": 8.99, "highest_NQR_line_MHz": 4.52}, "Ni2": {"Vzz_1e21_V_per_m2": -3.82, "asymmetry": 0.12, "isotope": "61Ni", "quadrupole_coupling_size_MHz": 14.9, "highest_NQR_line_MHz": 7.49}, "Ga": {"Vzz_1e21_V_per_m2": -9.74, "asymmetry": 0.38, "Vzz_axis": "at 33° to its shortest bond (to Ni)", "isotope": "69Ga", "quadrupole_coupling_size_MHz": 40.3, "highest_NQR_line_MHz": 20.6}}}, "ground_state": {"method": "r²SCAN", "program": "our DFT code", "energy_above_hull_meV_per_atom": 64, "magnetic_order": "none"}, "notes_on_the_results": {"notes": ["By Löwdin's projections, Ga's p orbital along the axis of Vzz holds 1.01 electrons, and the two across it 0.83 each on average. These counts move charge from anions to cations, so they compare only between sites with like neighbours, and to about 0.03 electron. In our tests an imbalance of under 0.2 electron followed the gradient poorly.", "The gradient at Ni1 and Ni2 is less sure than the known error says. In our repeats of gradients over 0.3 × 10²¹ V/m² that passed our other checks, our DFT code's and VASP's sizes differed by over a quarter at 17 of 48 sites of Ni and 12 of 44 of Ir, against 4% of all others.", "At La, Ni1 and Ni2, a coarser mesh of k-points may change the gradient by up to a quarter, or by 0.04 × 10²¹ V/m² where it is small."]}, "run_times": {"this_property": ["Our DFT code, r²SCAN single point with electric field gradients, 2 runs (10 atoms): 19 s (1,215 k-points) and 35 s (2,560 k-points) on 16 vCPUs (AMD EPYC).", "Our DFT code, r²SCAN single point (10 atoms, 540 k-points): 30 s on 4 vCPUs (AMD EPYC).", "Together these used 16 vCPU-minutes."]}}